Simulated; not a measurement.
{"material": "amorphous Ta₅₈Hf₂₆Zn₉Nb₇ oxide", "family": "optical oxide films and glasses", "design": {"base": "Ta", "second": "Hf", "second_percent": 26, "third": "Zn", "third_percent": 9, "fourth": "Nb", "fourth_percent": 7}, "nominal_atomic_percent": {"Hf": 8.04, "Nb": 2.16, "O": 69.09, "Ta": 17.93, "Zn": 2.78}, "method": "One cell of this glass, which learned potentials quenched from the melt and DFT then relaxed. One cell's values scatter about the glass's. Springs kept the hot anions from pairing. So fast a quench leaves more disorder than a real glass has, and the composition may really crystallise or unmix. VASP then calculated the cells in r²SCAN+rVV10 at one k-point, without spin. A cell counts as relaxed if no force is over 0.15 eV/Å. A learned potential proposes how the ions follow a strain or a field, and directions in which it slides are pinned. That can leave one cell's modulus a fifth too high. The moduli are Voigt's averages, an upper bound. Neighbours are counted within 1.32 times the cation's usual distance to its three nearest anions, and their means are over the cations. The mean bond length averages each kind of bond's median. The formation energy is from the elements' crystals and molecules, whose runs had their own cutoff and k-meshes, with no correction. The electrons' responses are plain r²SCAN's. The spectrum is of independent electrons on a finer mesh, with the empty bands raised by HSE06's shift. Tauc's line is fitted where α is 30,000 to 200,000 per cm, and no gap is given where it ends well below the cells' lowest transitions. The index is at 633 nm, from ε∞ in a finite field, with that spectrum's dispersion.", "check_against_measurements": {"summary": "Against measurements on dense films and bulk glasses of oxides and oxynitrides, this method's mean error, and its root-mean-square error in a change, were: density 1% low and 5% (45 cases); Young's modulus 18% low and 21% (29 cases); index 1% high and 3% (34 cases); dielectric constant κ 3% low and 37% (76 cases); Tauc gap 13% low and 23% (31 cases, and 1 with no value). Over amorphous materials of all sorts, they were 1% high and 2% for 50 bond lengths, and 1% high and 13% for 53 coordination numbers. No formation energy or thermal conductivity was compared.", "properties": {"density": {"bar": "met", "least_change_taken_as_resolved": "12%"}, "Young's modulus": {"bar": "missed, with an error in a change of 21% (23% among films), against a bar of 11% and 64% for predicting no change", "least_change_taken_as_resolved": "26%"}, "refractive index": {"bar": "missed, with an error in a change of 4.1% among films, against a bar of 3.5% and 19% for predicting no change", "least_change_taken_as_resolved": "7%"}, "dielectric constant κ": {"bar": "missed, with an error in a change of 37% (45% among films), against a bar of 15% and 90% for predicting no change", "least_change_taken_as_resolved": "57%"}, "Tauc gap": {"bar": "missed, with an error in a change of 23%, against a bar of 9% and 39% for predicting no change", "least_change_taken_as_resolved": "26%"}, "mean bond length": {"bar": "missed, with an error in a change of 2.7% among films, against a bar of 2% and 22% for predicting no change", "least_change_taken_as_resolved": "4%"}, "mean coordination number": {"bar": "missed, with an error in a change of 13% (15% among films), against a bar of 10% and 69% for predicting no change", "least_change_taken_as_resolved": "17%"}}}, "atoms_in_the_cell": {"Hf": 8, "Nb": 2, "O": 69, "Ta": 18, "Zn": 3}, "density_g_per_cm3": 7.944, "youngs_modulus_gpa": 120.428, "mean_coordination": 5.806, "mean_bond_length_angstrom": 2.025, "formation_energy_ev_per_atom": -3.098, "bulk_modulus_gpa": 94.793, "shear_modulus_gpa": 46.741, "failures": [], "structure_from_the_learned_potential": {"cubic_cell_side_angstrom": 10.935, "positions_angstrom": {"Hf": [[3.127, 7.217, 6.906], [10.399, 0.019, 6.844], [6.39, 10.387, 7.324], [10.439, 9.18, 10.569], [2.1, 3.231, 10.442], [8.431, 9.538, 2.117], [7.443, 2.882, 6.285], [1.296, 5.406, 4.764]], "Nb": [[6.394, 2.913, 2.175], [0.459, 0.351, 3.771]], "O": [[6.651, 2.824, 0.189], [2.952, 5.245, 6.31], [5.494, 3.549, 6.065], [4.742, 0.533, 7.762], [4.068, 0.464, 4.641], [1.333, 8.761, 0.429], [8.625, 2.565, 2.01], [10.528, 4.806, 3.616], [0.173, 9.131, 6.763], [4.86, 6.875, 2.73], [6.846, 6.554, 5.473], [1.408, 9.543, 4.147], [1.713, 0.592, 7.8], [7.673, 10.7, 3.521], [9.222, 2.012, 10.363], [10.766, 2.152, 3.168], [9.102, 2.108, 5.241], [5.764, 1.194, 2.553], [2.72, 7.259, 8.955], [1.381, 7.118, 5.894], [4.169, 7.574, 5.193], [10.052, 10.354, 8.908], [10.148, 10.841, 2.319], [4.966, 9.429, 3.368], [0.52, 0.149, 0.098], [3.634, 9.375, 1.198], [4.778, 6.003, 7.746], [8.932, 10.643, 0.24], [2.979, 6.53, 0.979], [4.559, 3.359, 2.993], [0.641, 6.992, 3.594], [2.986, 1.384, 10.816], [0.584, 3.959, 6.0], [6.479, 1.035, 5.787], [10.079, 10.3, 4.872], [8.458, 5.614, 2.417], [5.117, 3.574, 8.824], [7.5, 7.223, 8.038], [3.061, 2.664, 6.069], [7.223, 3.236, 3.866], [9.365, 8.048, 0.964], [6.958, 10.495, 9.289], [2.493, 3.177, 8.364], [2.955, 9.298, 6.629], [0.85, 1.162, 5.503], [1.943, 0.474, 2.438], [7.536, 2.164, 8.361], [6.988, 8.046, 2.809], [8.624, 4.743, 10.263], [9.808, 5.517, 7.923], [5.018, 7.789, 10.658], [10.534, 7.502, 9.52], [5.182, 8.748, 8.035], [8.393, 0.036, 7.245], [6.295, 9.362, 5.488], [3.381, 4.126, 0.618], [9.578, 8.308, 3.4], [2.995, 9.838, 9.777], [5.909, 4.767, 1.694], [9.58, 7.122, 5.72], [8.603, 4.49, 5.472], [10.533, 1.95, 7.753], [7.38, 4.513, 7.659], [2.707, 5.006, 3.463], [6.642, 9.691, 1.006], [0.896, 4.668, 9.652], [6.335, 5.644, 10.056], [10.767, 5.904, 0.815], [0.563, 2.687, 0.671]], "Ta": [[10.877, 8.389, 5.009], [8.46, 5.974, 6.689], [3.198, 10.493, 8.024], [10.045, 6.583, 2.383], [10.296, 5.654, 9.796], [5.838, 7.095, 8.835], [6.904, 3.74, 9.468], [9.267, 3.316, 3.814], [5.37, 8.56, 1.592], [5.966, 0.106, 4.186], [4.085, 3.939, 7.191], [1.197, 2.52, 6.969], [10.074, 1.542, 1.042], [5.898, 7.704, 4.446], [3.99, 5.144, 2.109], [2.3, 10.823, 0.68], [2.926, 7.888, 10.693], [8.518, 0.548, 9.275]], "Zn": [[3.261, 9.61, 4.574], [3.858, 2.336, 4.383], [7.48, 5.554, 0.802]]}}, "structure_relaxed_by_dft": {"cubic_cell_side_angstrom": 10.886, "positions_angstrom": {"Hf": [[3.123, 7.2, 6.887], [10.359, 0.012, 6.821], [6.352, 10.358, 7.296], [10.406, 9.152, 10.53], [2.124, 3.204, 10.394], [8.388, 9.499, 2.111], [7.394, 2.873, 6.207], [1.316, 5.378, 4.772]], "Nb": [[6.344, 2.863, 2.154], [0.436, 0.379, 3.758]], "O": [[6.6, 2.803, 0.186], [2.922, 5.237, 6.286], [5.453, 3.543, 6.006], [4.706, 0.565, 7.731], [4.057, 0.462, 4.639], [1.322, 8.752, 0.508], [8.559, 2.555, 1.988], [10.524, 4.789, 3.602], [0.192, 9.083, 6.743], [4.846, 6.845, 2.716], [6.801, 6.509, 5.469], [1.398, 9.512, 4.1], [1.689, 0.591, 7.767], [7.675, 10.664, 3.526], [9.158, 2.04, 10.293], [10.708, 2.16, 3.115], [9.074, 2.112, 5.199], [5.724, 1.133, 2.502], [2.719, 7.196, 8.929], [1.385, 7.105, 5.865], [4.142, 7.54, 5.152], [10.023, 10.299, 8.87], [10.117, 10.78, 2.292], [4.96, 9.382, 3.353], [0.517, 0.165, 0.09], [3.622, 9.347, 1.201], [4.765, 5.963, 7.695], [8.896, 10.628, 0.24], [2.963, 6.51, 1.017], [4.52, 3.292, 2.929], [0.687, 6.959, 3.562], [3.01, 1.375, 10.748], [0.544, 3.97, 6.01], [6.46, 1.02, 5.775], [10.029, 10.259, 4.85], [8.454, 5.473, 2.466], [5.099, 3.566, 8.784], [7.458, 7.225, 7.995], [3.01, 2.658, 6.045], [7.153, 3.151, 3.878], [9.316, 8.013, 0.956], [6.916, 10.442, 9.255], [2.494, 3.159, 8.335], [2.922, 9.269, 6.58], [0.827, 1.183, 5.489], [1.943, 0.523, 2.447], [7.462, 2.122, 8.298], [6.968, 7.984, 2.768], [8.585, 4.74, 10.21], [9.773, 5.514, 7.889], [4.973, 7.772, 10.602], [10.592, 7.482, 9.489], [5.086, 8.72, 7.99], [8.358, 0.0, 7.205], [6.276, 9.318, 5.467], [3.399, 4.132, 0.59], [9.542, 8.253, 3.382], [2.931, 9.777, 9.741], [5.904, 4.752, 1.721], [9.549, 7.081, 5.682], [8.546, 4.492, 5.406], [10.44, 1.937, 7.757], [7.374, 4.475, 7.612], [2.719, 4.926, 3.477], [6.624, 9.66, 0.988], [0.914, 4.637, 9.593], [6.294, 5.617, 10.003], [10.719, 5.866, 0.82], [0.565, 2.684, 0.646]], "Ta": [[10.855, 8.354, 4.979], [8.412, 5.956, 6.658], [3.185, 10.44, 7.994], [10.016, 6.522, 2.408], [10.281, 5.639, 9.745], [5.792, 7.072, 8.805], [6.894, 3.709, 9.412], [9.204, 3.336, 3.772], [5.353, 8.52, 1.573], [5.943, 0.107, 4.159], [4.06, 3.924, 7.161], [1.161, 2.522, 6.966], [10.021, 1.546, 1.022], [5.876, 7.664, 4.425], [3.988, 5.116, 2.108], [2.293, 10.787, 0.698], [2.88, 7.858, 10.664], [8.482, 0.551, 9.222]], "Zn": [[3.243, 9.556, 4.537], [3.783, 2.327, 4.353], [7.48, 5.498, 0.82]]}}, "run_times": ["melt and quench on the learned potential PET-MAD-S 1.6 (with VASP's single points, to correct its pressure), 6 runs (98 to 100 atoms): 7,587 to 12,648 s each on 4 vCPUs (AMD EPYC).", "r²SCAN+rVV10 relaxation in VASP, 6 runs (98 to 100 atoms): 897 to 3,237 s each on 16 vCPUs (AMD EPYC, Intel Xeon).", "r²SCAN response to a field in VASP, 4 runs (98 to 100 atoms): 2,519 to 3,746 s each on 16 vCPUs (AMD EPYC).", "r²SCAN+rVV10 force constants in VASP, 4 runs (98 to 100 atoms): 1,036 to 2,189 s each on 16 vCPUs (AMD EPYC, Intel Xeon).", "r²SCAN+rVV10 elastic constants in VASP, 6 runs (98 to 100 atoms): 2,197 to 3,502 s each on 16 vCPUs (AMD EPYC).", "HSE06 levels in VASP, 4 runs (98 to 100 atoms): 301 to 469 s each on 16 vCPUs (AMD EPYC, Intel Xeon).", "r²SCAN optical spectrum in VASP, 4 runs (98 to 100 atoms): 1,071 to 1,547 s each on 16 vCPUs (AMD EPYC, Intel Xeon)."]}